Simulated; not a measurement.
{"formula": "BaSi2B2O8", "space_group": "Pnma", "property": "elastic stiffness", "method": {"name": "r²SCAN, from the stresses under strains of about 1% with the atoms relaxed, at 0 K", "program": "dft", "known_error": "In our tests of r²SCAN on semiconductors and insulators without moments, the bulk modulus was typically 6% from the measured one (167 crystals), and the shear modulus 4%, mostly too high (57)."}, "notes": ["The constants are the independent ones, in Voigt's notation, with x along a and y in the plane of a and b.", "The first three moduli are a polycrystal's, as Hill's means of Reuss's and Voigt's bounds, and they give the sound speeds and the Debye temperature. The hydrostatic bulk modulus is a single crystal's, in the limit of zero pressure. The minimum conductivity is Cahill's estimate of what vibrations alone would carry in the same solid fully disordered, at high temperature, and isn't the crystal's.", "An elastically stable crystal can still have unstable vibrations.", "The remaining notes are on the crystal's structure and ground state.", "The gap in r²SCAN is typically 20 to 30% too narrow, by our tests."], "structure": {"cell": {"a": 8.162, "b": 8.205, "c": 9.065}, "sites": [["Ba", "4c", 0.1118, 0.25, 0.0825], ["Si", "8d", 0.0739, 0.0668, 0.6891], ["B", "8d", 0.2278, 0.0868, 0.4106], ["O", "4c", 0.2887, 0.25, 0.3782], ["O", "4c", 0.4973, 0.25, 0.8113], ["O", "8d", 0.0692, 0.0649, 0.3387], ["O", "8d", 0.1475, 0.0305, 0.8524], ["O", "8d", 0.2199, 0.0487, 0.5692]], "relaxed_in": "r²SCAN", "starting_structure": "a measured one from the Crystallography Open Database"}, "values": {"bulk_modulus_GPa": 75.9, "shear_modulus_GPa": 59.5, "young_modulus_GPa": 142, "poisson_ratio": 0.19, "elastically_stable": true, "elastic_constants_GPa": {"C11": 83.6, "C12": 50.3, "C13": 16.9, "C22": 223, "C23": 71.6, "C33": 197, "C44": 71.4, "C55": 55.9, "C66": 63.1}, "density_g_per_cm3": 3.75, "hydrostatic_bulk_modulus_GPa": 65.0, "bulk_modulus_bounds_GPa": [65.0, 86.8], "shear_modulus_bounds_GPa": [56.6, 62.4], "universal_anisotropy_index": 0.84, "bulk_over_shear_modulus": 1.28, "young_moduli_along_x_y_z_GPa": [72.2, 173, 174], "linear_compressibilities_along_x_y_z_per_TPa": [10.7, 0.84, 3.85], "longitudinal_sound_speed_km_per_s": 6.43, "transverse_sound_speed_km_per_s": 3.98, "mean_sound_speed_km_per_s": 4.39, "debye_temperature_K": 576, "minimum_lattice_thermal_conductivity_W_per_m_K": 1.6}, "ground_state": {"method": "r²SCAN", "program": "dft", "energy_above_hull_meV_per_atom": 0, "magnetic_order": "none"}, "run_times": {"this_property": ["r²SCAN relaxation in a fixed cell for the elastic constants, 7 runs (52 atoms, 36 k-points): from 20 s (3 steps) to 49 s (5 steps) on 16 vCPUs (AMD EPYC), summing to 4.3 min."]}}